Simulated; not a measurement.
{"formula": "YPdGa2", "space_group": "Cmcm", "property": "electron–phonon coupling and superconductivity", "method": {"name": "Harmonic phonons and their coupling to the electrons by linear response in r²SCAN, without spin–orbit coupling, and then the isotropic Eliashberg equations, with an assumed μ* of 0.13, the conventional value (arXiv:cond-mat/9604124), which we take at the phonons' root mean square energy", "program": "dft", "known_error": "In our tests on 39 superconductors it gave 0.3 to 5.5 times the measured transition temperature, and typically 1.3 times, on 20 its λ was typically 1.5 times the value inferred from experiment, and a few metals that hardly superconduct, or don't, got transitions of up to 12 K."}, "notes": ["The mesh of phonons stands for a supercell 12 Å wide. The electrons' smearing of 0.4 eV, with which the phonons were calculated, can hide a weak charge-density wave. For the sums over the Fermi surface, the phonons and their coupling were interpolated onto a much denser mesh.", "A transition temperature of zero means that none was found down to 0.1 K.", "Our own script gets the gap at 0 K, which is Δ and not 2Δ, from the isotropic transition by Mitrović's fit, the coherence length from that gap, and the penetration depth from λ and the plasma energy, as means over directions for a crystal without defects."], "caution": "Some of these results are doubtful; see the notes after them.", "values": {"electron_phonon_coupling_lambda": 0.37, "lambda_by_the_element_that_moves": {"Y": 0.09, "Pd": 0.11, "Ga": 0.17}, "three_lowest_branches_share_of_lambda_percent": 26, "most_strongly_coupled_share_of_the_zone_that_gives_half_of_lambda_percent": 45, "superconducting_temperature_K": 0.13, "superconducting_temperature_at_other_mu_star_K": {"0.10": 0.36, "0.16": 0}, "superconducting_temperature_anisotropic_K": 0.15, "superconducting_temperature_by_mcmillans_formula_K": 0.14, "superconducting_temperature_by_allen_and_dynes_formula_K": 0.15, "superconducting_gap_meV": 0.019, "london_penetration_depth_nm": 52, "coherence_length_nm": 4900, "sommerfeld_coefficient_with_phonon_enhancement_mJ_per_K2_per_mol_of_formula_units": 4.8, "states_of_both_spins_at_fermi_level_per_eV_per_atom": 0.37, "plasma_energy_eV": 4.4, "root_mean_square_fermi_speed_1e6_m_per_s": 0.61, "coupling_weighted_logarithmic_mean_phonon_energy_meV": 14, "coupling_weighted_root_mean_square_phonon_energy_meV": 16, "lambda_times_mean_square_phonon_energy_meV2": 92, "phonon_energy_below_which_half_of_lambda_lies_meV": 14, "highest_phonon_energy_meV": 29}, "structure": {"cell": {"a": 4.409, "b": 10.11, "c": 6.578}, "sites": [["Y", "4c", 0, 0.0888, 0.25], ["Pd", "4c", 0, 0.799, 0.25], ["Ga", "8f", 0, 0.3727, 0.0548]], "relaxed_in": "r²SCAN", "starting_structure": "a calculated one from the Materials Project"}, "ground_state": {"method": "r²SCAN", "program": "dft", "energy_above_hull_meV_per_atom": 0, "magnetic_order": "none"}, "notes_on_the_results": {"notes": ["The anisotropic transition temperature is from equations that let the gap vary over the Fermi surface, and follow the density of states away from the Fermi level. At a quarter of that temperature, the middle 90% of the states at the Fermi level have gaps of 0.017 to 0.029 meV, a spread of 56% of their mean. With a transition under 1 K, that spread is unsure, and isn't among the values.", "With an eighth of the points on the mesh for the Fermi surface, λ comes out within 1%, and the transition within 0.1 K. The full mesh's density of states is within 3% of the converged one. The phonons' own mesh wasn't refined. At q = (0, 0, 0.5), q = (0, 1, 0.5) and q = (0.5, 0.5, 0) in the reciprocal axes of the cell that is given, where a distortion would double the primitive cell, the phonons are merely interpolated, so an instability there could be missed."]}, "run_times": {"this_property": ["r²SCAN single point, 2 runs (8 atoms): 7 s (72 k-points) and 22 s (600 k-points) on 4 vCPUs (AMD EPYC).", "r²SCAN relaxation (8 atoms, 300 k-points, 4 steps): 8 s on 16 vCPUs (AMD EPYC).", "r²SCAN DFPT electron–phonon coupling with its ground state, Boltzmann resistivity and Eliashberg equations (8 atoms, 324 k-points, 12-point q-mesh, 6,144-point fine k- and q-mesh): 31 min on 60 vCPUs (AMD EPYC).", "Together these used 31 vCPU-hours."]}}